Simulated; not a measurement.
{"material": "NbC on CdSe(000-1)", "family": "semiconductors under one contact", "design": {"semiconductor": "CdSe", "face": "(000-1)", "contact": "NbC"}, "name": "NbC on CdSe(000-1)", "semiconductor": "CdSe", "semiconductor_face": "(000-1)", "contact": "NbC", "contact_structure": "rock salt", "contact_space_group": "Fm-3m", "spin": "none, so any magnetic order is left out", "terminating_element": null, "segregated_element": null, "method": "Periodic cells of alternating semiconductor and contact, each with two interfaces and its own orientation of the contact, which takes the strain. The learned potential PET-MAD chose each cell's endings and arrangement. Our DFT code then relaxed all but the semiconductor's middle in r²SCAN (PAW, 480 eV). A barrier joins r²SCAN's Fermi level to the bulk's HSE06 band edges through the electrostatic potential in that middle, with spin–orbit coupling in the valence edge. It is the named face's, and the interface energy is the mean of that face's and the opposite one's. The interface energy is against the bulk semiconductor and the strained contact, whose strain energy is the learned potential's, at the chemical potentials given, which are in the middle of any range that is left free, and against the pure element for any added atoms. That with no reservoir has each cell at the potentials that favour it least, of those that the two crystals allow. A relaxation has settled once its forces are under 0.12 eV/Å and the next step promises under 0.03 eV, or once they are under 0.35 eV/Å and two steps have gained under 0.03 eV.", "check_against_measurements": {"summary": "The calculated electron barriers were compared with 84 published values, for cleanly laid metals and a few silicides on 16 semiconductors, and their difference between two semiconductors under one contact was 0.42 eV off (root mean square), or 0.38 eV without two partly finished cases. Diamond, SiC, GaN and ZnO were then set aside, as their barriers had been 0.6 to 1.2 eV off in separate checks of changing the contact, and on the other eleven it was 0.30 eV off, against 0.58 eV for predicting none, with barriers that were 0.16 eV too low on average, and nearly 0.4 eV on ZnS, ZnTe and CdTe. The difference between two contacts on one III–V crystal was worse than predicting none, and so was that between two nitrides or other such compounds on Si or Ge. On Ge, counting a later comparison, six of the seven contacts that were calculated under 0.35 eV measure 0.49 to 0.60. The ordered alloys, InAs, GaSb, AlSb, AlP, BP, BAs, BeTe, CdSe, the polar faces of CdS, compound contacts on any of these but Si and Ge, hole barriers, interface energies and the effect of changing the face are unchecked.", "properties": {"electron barrier": {"bar": "missed, with an error in a change of 0.42 eV, against a bar of 0.40 and 1.50 for predicting no change, once two partly finished cases are counted", "least_change_taken_as_resolved": "0.45 eV"}}, "failed": {"a barrier's change between two contacts on one III–V crystal": "an error in a change of 0.22 eV, against a bar of 0.40 and 0.17 for predicting no change", "a barrier's change between two nitrides or other such compounds on Si or Ge": "an error in a change of 0.36 eV, against a bar of 0.40 and 0.26 for predicting no change"}}, "notes": ["on this polar face the barrier is rough, as the potential's slope in the semiconductor's middle is followed in a straight line to the face", "every interface is clean and at 0 K; the search lets the outer 3 to 4 Å of each crystal mix, which for a reactive metal can take up most or all of the contact, as that may be only 11 Å thick", "the search is short and can miss the lowest arrangement, and the barriers have no image lowering or band bending", "the k-mesh is shifted to leave out the zone's centre, so states at a band's very edge aren't sampled; a negative barrier means that the Fermi level lies in the band, and its size is rough", "VASP supplied the band edges' small steps from the k-mesh to the true extrema, and the spin–orbit shift", "the search could add or remove outer atoms, so the element that meets the contact needn't be the one that usually ends this face"], "caution": "Some of these results are doubtful; see the notes after them.", "electron_barrier_eV": 0.25, "hole_barrier_eV": 1.17, "hse06_band_gap_eV": 1.41, "interface_energy_J_per_m2": 0.09, "interface_energy_with_no_reservoir_J_per_m2": 1.17, "values_are": "means over the cells", "cells_without_a_result": 0, "barrier_standard_error_eV": 0.22, "barrier_standard_error_is": "from these cells' scatter", "chemical_potentials_against_the_elements_eV": {"Cd": -0.76, "Se": -0.76, "Nb": -0.69, "C": -0.69}, "cells": [{"contact_face": "(111)", "contact_strains_percent": [0.6, 0.6], "area_angstrom2": 114.5, "formula": "C65Cd49Nb78Se57", "electron_barrier_eV": -0.14, "hole_barrier_eV": 1.55, "interface_energy_J_per_m2": 0.04, "rough_electron_barrier_at_the_opposite_face_eV": -0.31, "k_mesh": [4, 4, 1], "largest_force_eV_per_angstrom": 0.05, "relaxation_settled": true, "thickest_mixed_layer_angstrom": 0.0, "contact_atoms": 143, "contact_atoms_over_3.6_angstrom_from_the_semiconductors": 98, "structure_from_the_learned_potential": {"lattice_angstrom": [[8.692, 7.528, 0.0], [-10.865, 3.764, 0.0], [1.664, -0.741, 40.744]], "species": ["Nb", "Nb", "Nb", "Nb", "Nb", "Nb", "Nb", "Nb", "Nb", "Nb", "Nb", "Nb", "Nb", "C", "C", "C", "C", "C", "C", "C", "C", "C", "C", "C", "C", "C", "Nb", "Nb", "Nb", "Nb", "Nb", "Nb", "Nb", "Nb", "Nb", "Nb", "Nb", "Nb", "Nb", "Se", "Se", "Se", "Se", "Se", "Se", "Se", "Se", "Se", "Cd", "Cd", "Cd", "Cd", "Cd", "Cd", "Cd", "Se", "Se", "Se", "Se", "Se", "Se", "Se", "Cd", "Cd", "Cd", "Cd", "Cd", "Cd", "Cd", "Se", "Se", "Se", "Se", "Se", "Se", "Se", "Cd", "Cd", "Cd", "Cd", "Cd", "Cd", "Cd", "Se", "Se", "Se", "Se", "Se", "Se", "Se", "Cd", "Cd", "Cd", "Cd", "Cd", "Cd", "Cd", "Se", "Se", "Se", "Se", "Se", "Se", "Se", "Cd", "Cd", "Cd", "Cd", "Cd", "Cd", "Cd", "Se", "Se", "Se", "Se", "Se", "Se", "Se", "Cd", "Cd", "Cd", "Cd", "Cd", "Cd", "Cd", "Se", "Se", "Se", "Se", "Se", "Se", "Se", "Cd", "Cd", "Cd", "Cd", "Cd", "Cd", "Cd", "Se", "Se", "Se", "Se", "Se", "Se", "Nb", "Nb", "Nb", "Nb", "Nb", "Nb", "Nb", "Nb", "Nb", "Nb", "Nb", "Nb", "Nb", "C", "C", "C", "C", "C", "C", "C", "C", "C", "C", "C", "C", "C", "Nb", "Nb", "Nb", "Nb", "Nb", "Nb", "Nb", "Nb", "Nb", "Nb", "Nb", "Nb", "Nb", "C", "C", "C", "C", "C", "C", "C", "C", "C", "C", "C", "C", "C", "Nb", "Nb", "Nb", "Nb", "Nb", "Nb", "Nb", "Nb", "Nb", "Nb", "Nb", "Nb", "Nb", "C", "C", "C", "C", "C", "C", "C", "C", "C", "C", "C", "C", "C", "Nb", "Nb", "Nb", "Nb", "Nb", "Nb", "Nb", "Nb", "Nb", "Nb", "Nb", "Nb", "Nb", "C", "C", "C", "C", "C", "C", "C", "C", "C", "C", "C", "C", "C"], "cartesian_positions_angstrom": [[-2.691, 11.27, -16.247], [-5.872, 3.513, -16.238], [-3.002, 4.96, -16.241], [-0.366, 3.179, -16.227], [-5.737, 6.709, -16.22], [-0.148, 6.368, -16.189], [5.559, 9.246, -16.193], [0.009, 9.552, -16.198], [-2.876, 8.157, -16.183], [2.658, 7.85, -16.185], [5.306, 6.03, -16.189], [-8.563, 5.249, -16.16], [2.546, 4.627, -16.176], [-1.998, 6.517, -14.981], [-7.664, 3.543, -14.933], [3.656, 9.418, -14.949], [-4.859, 5.029, -14.939], [-2.198, 3.288, -14.912], [0.836, 7.962, -14.886], [6.33, 7.604, -14.894], [0.486, 1.521, -14.876], [0.641, 4.744, -14.88], [-4.69, 8.201, -14.86], [3.484, 6.2, -14.858], [-1.822, 9.63, -14.855], [-7.566, 6.74, -14.826], [-4.042, 3.351, -13.848], [-3.852, 6.542, -13.799], [-6.672, 5.103, -13.781], [-0.819, 11.163, -13.782], [-1.268, 4.855, -13.778], [-3.72, 9.832, -13.75], [4.489, 7.759, -13.775], [1.649, 6.309, -13.744], [-1.274, 1.636, -13.753], [1.404, 3.184, -13.734], [-0.979, 7.937, -13.724], [-6.531, 8.297, -13.639], [1.871, 9.499, -13.596], [-2.538, 11.202, -11.871], [2.385, 4.624, -11.831], [-5.58, 6.508, -11.841], [5.34, 6.196, -11.843], [-0.667, 3.246, -11.819], [-7.733, 3.757, -11.823], [-2.146, 6.474, -11.823], [0.825, 7.872, -11.814], [3.984, 9.49, -11.787], [-6.554, 3.717, -9.27], [-4.388, 7.39, -9.311], [-0.004, 0.011, -9.154], [4.395, 7.547, -9.447], [0.012, 7.605, -9.206], [-2.044, 3.749, -9.334], [2.23, 3.858, -9.169], [-8.697, 5.081, -8.449], [4.431, 5.059, -8.413], [-4.305, 4.891, -8.504], [-2.226, 8.754, -8.487], [-2.19, 1.271, -8.448], [0.026, 5.092, -8.428], [2.245, 8.758, -8.417], [-8.692, 5.018, -5.757], [4.346, 5.018, -5.757], [-4.346, 5.018, -5.757], [-2.173, 8.782, -5.757], [-2.173, 1.255, -5.757], [0.0, 5.018, -5.757], [2.173, 8.782, -5.757], [-6.519, 3.764, -4.877], [-4.346, 7.528, -4.877], [-2.173, 3.764, -4.877], [0.0, 7.528, -4.877], [0.0, 0.0, -4.877], [2.173, 3.764, -4.877], [4.346, 7.528, -4.877], [-6.519, 3.764, -2.212], [-4.346, 7.528, -2.212], [-2.173, 3.764, -2.212], [0.0, 7.528, -2.212], [0.0, 0.0, -2.212], [2.173, 3.764, -2.212], [4.346, 7.528, -2.212], [-8.692, 5.018, -1.332], [4.346, 5.018, -1.332], [-4.346, 5.018, -1.332], [-2.173, 8.782, -1.332], [-2.173, 1.255, -1.332], [0.0, 5.018, -1.332], [2.173, 8.782, -1.332], [-8.692, 5.018, 1.332], [4.346, 5.018, 1.332], [-4.346, 5.018, 1.332], [-2.173, 8.782, 1.332], [-2.173, 1.255, 1.332], [0.0, 5.018, 1.332], [2.173, 8.782, 1.332], [-6.519, 3.764, 2.212], [-4.346, 7.528, 2.212], [-2.173, 3.764, 2.212], [0.0, 7.528, 2.212], [0.0, 0.0, 2.212], [2.173, 3.764, 2.212], [4.346, 7.528, 2.212], [-6.519, 3.764, 4.877], [-4.346, 7.528, 4.877], [-2.173, 3.764, 4.877], [0.0, 7.528, 4.877], [0.0, 0.0, 4.877], [2.173, 3.764, 4.877], [4.346, 7.528, 4.877], [-8.692, 5.018, 5.757], [4.346, 5.018, 5.757], [-4.346, 5.018, 5.757], [-2.173, 8.782, 5.757], [-2.173, 1.255, 5.757], [0.0, 5.018, 5.757], [2.173, 8.782, 5.757], [-8.631, 4.965, 8.335], [4.229, 4.955, 8.414], [-4.27, 5.156, 8.451], [-2.15, 8.76, 8.331], [-2.118, 1.197, 8.453], [0.015, 4.96, 8.37], [2.126, 8.798, 8.458], [-6.445, 3.834, 9.314], [4.32, 7.482, 9.304], [-2.041, 11.206, 9.329], [-2.135, 3.757, 9.334], [-0.081, 7.458, 9.333], [-4.352, 7.727, 9.352], [2.067, 3.616, 9.374], [-3.931, 8.896, 11.793], [1.453, 2.51, 11.804], [-1.123, 10.73, 11.829], [-1.029, 7.422, 11.836], [-6.94, 4.396, 11.837], [-1.426, 4.07, 11.856], [4.296, 7.11, 11.876], [-1.506, 0.959, 12.324], [1.416, 5.622, 12.335], [1.59, 8.882, 12.34], [4.173, 3.897, 12.339], [-3.934, 5.899, 12.345], [-4.209, 2.725, 12.371], [-5.828, 6.059, 14.24], [2.417, 7.198, 14.255], [2.343, 4.047, 14.258], [5.366, 8.652, 14.265], [7.98, 6.892, 14.264], [-8.7, 4.599, 14.265], [-0.518, 2.506, 14.271], [-2.993, 7.441, 14.269], [-6.021, 2.8, 14.273], [-3.231, 4.285, 14.283], [-0.183, 8.955, 14.284], [5.148, 5.423, 14.287], [-0.326, 5.712, 14.292], [-7.695, 6.124, 15.373], [0.317, 0.894, 15.395], [-4.847, 7.565, 15.4], [-7.888, 2.953, 15.402], [3.488, 8.727, 15.395], [6.175, 6.98, 15.402], [0.481, 4.089, 15.397], [3.332, 5.549, 15.406], [0.631, 7.289, 15.412], [-2.336, 2.624, 15.41], [-5.023, 4.38, 15.406], [-2.194, 5.834, 15.408], [-2.029, 9.019, 15.398], [-6.847, 4.489, 16.671], [4.325, 7.111, 16.674], [1.336, 2.476, 16.679], [-1.365, 4.189, 16.69], [-3.84, 9.106, 16.697], [-1.041, 10.558, 16.692], [-1.194, 7.388, 16.702], [4.152, 3.865, 16.71], [-4.024, 5.924, 16.712], [-4.188, 2.726, 16.713], [1.498, 5.624, 16.711], [1.656, 8.834, 16.716], [-1.513, 0.975, 16.722], [-2.86, 10.644, 18.049], [5.163, 5.444, 18.022], [2.324, 3.994, 18.036], [-0.509, 2.543, 18.028], [5.342, 8.622, 18.044], [2.487, 7.188, 18.033], [-0.348, 5.73, 18.034], [-3.194, 4.288, 18.04], [-6.032, 2.835, 18.036], [-0.184, 8.925, 18.039], [-3.022, 7.466, 18.045], [-5.864, 6.022, 18.04], [-8.704, 4.573, 18.021], [-2.349, 2.657, 19.333], [3.499, 8.726, 19.352], [0.65, 7.277, 19.339], [-2.183, 5.831, 19.339], [-5.04, 4.386, 19.331], [-7.869, 2.942, 19.336], [-2.015, 9.02, 19.343], [-4.87, 7.579, 19.33], [-7.713, 6.122, 19.335], [0.331, 0.908, 19.329], [6.158, 6.986, 19.351], [3.33, 5.551, 19.326], [0.484, 4.09, 19.345], [-1.518, 1.01, 20.61], [4.324, 7.076, 20.628], [1.489, 5.636, 20.623], [-1.348, 4.188, 20.629], [-4.193, 2.746, 20.628], [1.652, 8.818, 20.627], [-1.189, 7.368, 20.63], [-4.028, 5.929, 20.623], [-6.869, 4.48, 20.618], [-1.018, 10.562, 20.633], [-3.857, 9.106, 20.624], [4.162, 3.9, 20.616], [1.328, 2.445, 20.63], [-3.187, 4.286, 21.898], [-6.046, 2.842, 21.916], [-0.186, 8.916, 21.902], [-3.017, 7.476, 21.939], [-5.872, 6.014, 21.916], [-8.685, 4.575, 21.914], [-2.885, 10.673, 21.914], [5.162, 5.452, 21.905], [2.332, 4.008, 21.917], [-0.528, 2.544, 21.91], [5.336, 8.628, 21.899], [2.485, 7.175, 21.914], [-0.348, 5.739, 21.915], [-2.346, 2.629, 23.206], [3.499, 8.722, 23.199], [0.648, 7.27, 23.22], [-2.204, 5.836, 23.213], [-5.046, 4.394, 23.206], [-7.868, 2.928, 23.219], [-2.039, 9.026, 23.199], [-4.882, 7.57, 23.194], [-7.703, 6.129, 23.224], [0.332, 0.898, 23.2], [6.163, 6.981, 23.226], [3.346, 5.534, 23.226], [0.501, 4.094, 23.206]]}, "structure_relaxed_in_r2scan": {"lattice_angstrom": [[8.692, 7.528, 0.0], [-10.865, 3.764, 0.0], [1.669, -0.72, 40.677]], "species": ["Nb", "Nb", "Nb", "Nb", "Nb", "Nb", "Nb", "Nb", "Nb", "Nb", "Nb", "Nb", "Nb", "C", "C", "C", "C", "C", "C", "C", "C", "C", "C", "C", "C", "C", "Nb", "Nb", "Nb", "Nb", "Nb", "Nb", "Nb", "Nb", "Nb", "Nb", "Nb", "Nb", "Nb", "Se", "Se", "Se", "Se", "Se", "Se", "Se", "Se", "Se", "Cd", "Cd", "Cd", "Cd", "Cd", "Cd", "Cd", "Se", "Se", "Se", "Se", "Se", "Se", "Se", "Cd", "Cd", "Cd", "Cd", "Cd", "Cd", "Cd", "Se", "Se", "Se", "Se", "Se", "Se", "Se", "Cd", "Cd", "Cd", "Cd", "Cd", "Cd", "Cd", "Se", "Se", "Se", "Se", "Se", "Se", "Se", "Cd", "Cd", "Cd", "Cd", "Cd", "Cd", "Cd", "Se", "Se", "Se", "Se", "Se", "Se", "Se", "Cd", "Cd", "Cd", "Cd", "Cd", "Cd", "Cd", "Se", "Se", "Se", "Se", "Se", "Se", "Se", "Cd", "Cd", "Cd", "Cd", "Cd", "Cd", "Cd", "Se", "Se", "Se", "Se", "Se", "Se", "Se", "Cd", "Cd", "Cd", "Cd", "Cd", "Cd", "Cd", "Se", "Se", "Se", "Se", "Se", "Se", "Nb", "Nb", "Nb", "Nb", "Nb", "Nb", "Nb", "Nb", "Nb", "Nb", "Nb", "Nb", "Nb", "C", "C", "C", "C", "C", "C", "C", "C", "C", "C", "C", "C", "C", "Nb", "Nb", "Nb", "Nb", "Nb", "Nb", "Nb", "Nb", "Nb", "Nb", "Nb", "Nb", "Nb", "C", "C", "C", "C", "C", "C", "C", "C", "C", "C", "C", "C", "C", "Nb", "Nb", "Nb", "Nb", "Nb", "Nb", "Nb", "Nb", "Nb", "Nb", "Nb", "Nb", "Nb", "C", "C", "C", "C", "C", "C", "C", "C", "C", "C", "C", "C", "C", "Nb", "Nb", "Nb", "Nb", "Nb", "Nb", "Nb", "Nb", "Nb", "Nb", "Nb", "Nb", "Nb", "C", "C", "C", "C", "C", "C", "C", "C", "C", "C", "C", "C", "C"], "cartesian_positions_angstrom": [[-2.701, 11.255, -16.183], [-5.856, 3.484, -16.176], [-3.044, 4.933, -16.186], [-0.357, 3.167, -16.169], [-5.711, 6.648, -16.17], [-0.157, 6.315, -16.152], [5.539, 9.231, -16.139], [-0.007, 9.54, -16.158], [-2.839, 8.124, -16.153], [2.67, 7.834, -16.146], [5.303, 6.053, -16.14], [-8.584, 5.205, -16.129], [2.497, 4.612, -16.128], [-2.0, 6.474, -14.923], [-7.687, 3.548, -14.878], [3.664, 9.391, -14.898], [-4.857, 4.993, -14.879], [-2.217, 3.272, -14.881], [0.814, 7.92, -14.863], [6.334, 7.609, -14.865], [0.49, 1.514, -14.862], [0.626, 4.73, -14.851], [-4.672, 8.183, -14.843], [3.481, 6.214, -14.827], [-1.816, 9.601, -14.837], [-7.572, 6.71, -14.821], [-4.04, 3.335, -13.758], [-3.88, 6.534, -13.734], [-6.668, 5.112, -13.727], [-0.86, 11.159, -13.732], [-1.243, 4.783, -13.726], [-3.705, 9.811, -13.725], [4.536, 7.734, -13.71], [1.656, 6.254, -13.705], [-1.267, 1.615, -13.717], [1.4, 3.162, -13.706], [-1.02, 7.935, -13.668], [-6.549, 8.284, -13.616], [1.849, 9.486, -13.556], [-2.55, 11.161, -11.813], [2.381, 4.604, -11.79], [-5.608, 6.526, -11.79], [5.342, 6.156, -11.803], [-0.681, 3.2, -11.744], [-7.746, 3.72, -11.805], [-2.156, 6.419, -11.789], [0.821, 7.86, -11.797], [3.924, 9.477, -11.724], [-6.542, 3.711, -9.313], [-4.394, 7.429, -9.392], [-0.015, 0.02, -9.133], [4.386, 7.563, -9.456], [0.002, 7.573, -9.232], [-2.093, 3.772, -9.4], [2.222, 3.849, -9.171], [-8.687, 5.075, -8.416], [4.423, 5.071, -8.39], [-4.321, 4.923, -8.48], [-2.234, 8.747, -8.463], [-2.202, 1.292, -8.419], [0.009, 5.069, -8.399], [2.224, 8.76, -8.39], [-8.692, 5.018, -5.757], [4.346, 5.018, -5.757], [-4.346, 5.018, -5.757], [-2.173, 8.782, -5.757], [-2.173, 1.255, -5.757], [0.0, 5.018, -5.757], [2.173, 8.782, -5.757], [-6.519, 3.764, -4.877], [-4.346, 7.528, -4.877], [-2.173, 3.764, -4.877], [0.0, 7.528, -4.877], [0.0, 0.0, -4.877], [2.173, 3.764, -4.877], [4.346, 7.528, -4.877], [-6.519, 3.764, -2.212], [-4.346, 7.528, -2.212], [-2.173, 3.764, -2.212], [0.0, 7.528, -2.212], [0.0, 0.0, -2.212], [2.173, 3.764, -2.212], [4.346, 7.528, -2.212], [-8.692, 5.018, -1.332], [4.346, 5.018, -1.332], [-4.346, 5.018, -1.332], [-2.173, 8.782, -1.332], [-2.173, 1.255, -1.332], [0.0, 5.018, -1.332], [2.173, 8.782, -1.332], [-8.692, 5.018, 1.332], [4.346, 5.018, 1.332], [-4.346, 5.018, 1.332], [-2.173, 8.782, 1.332], [-2.173, 1.255, 1.332], [0.0, 5.018, 1.332], [2.173, 8.782, 1.332], [-6.519, 3.764, 2.212], [-4.346, 7.528, 2.212], [-2.173, 3.764, 2.212], [0.0, 7.528, 2.212], [0.0, 0.0, 2.212], [2.173, 3.764, 2.212], [4.346, 7.528, 2.212], [-6.519, 3.764, 4.877], [-4.346, 7.528, 4.877], [-2.173, 3.764, 4.877], [0.0, 7.528, 4.877], [0.0, 0.0, 4.877], [2.173, 3.764, 4.877], [4.346, 7.528, 4.877], [-8.692, 5.018, 5.757], [4.346, 5.018, 5.757], [-4.346, 5.018, 5.757], [-2.173, 8.782, 5.757], [-2.173, 1.255, 5.757], [0.0, 5.018, 5.757], [2.173, 8.782, 5.757], [-8.625, 4.964, 8.346], [4.239, 4.947, 8.434], [-4.26, 5.16, 8.48], [-2.162, 8.757, 8.337], [-2.114, 1.201, 8.487], [0.021, 4.97, 8.386], [2.111, 8.805, 8.495], [-6.433, 3.839, 9.301], [4.312, 7.483, 9.29], [-2.044, 11.207, 9.302], [-2.126, 3.763, 9.338], [-0.091, 7.466, 9.333], [-4.348, 7.719, 9.359], [2.074, 3.62, 9.352], [-3.897, 8.938, 11.833], [1.461, 2.492, 11.829], [-1.101, 10.734, 11.843], [-1.067, 7.429, 11.869], [-6.939, 4.426, 11.859], [-1.398, 4.09, 11.887], [4.295, 7.113, 11.899], [-1.497, 0.962, 12.286], [1.413, 5.618, 12.321], [1.593, 8.886, 12.322], [4.156, 3.905, 12.329], [-3.953, 5.893, 12.332], [-4.213, 2.734, 12.369], [-5.801, 6.098, 14.249], [2.365, 7.199, 14.248], [2.34, 4.09, 14.262], [5.398, 8.692, 14.257], [7.964, 6.92, 14.273], [-8.701, 4.601, 14.281], [-0.538, 2.47, 14.293], [-3.006, 7.411, 14.271], [-5.994, 2.766, 14.271], [-3.261, 4.29, 14.28], [-0.156, 8.967, 14.292], [5.134, 5.387, 14.291], [-0.291, 5.707, 14.306], [-7.707, 6.113, 15.41], [0.331, 0.896, 15.433], [-4.843, 7.577, 15.446], [-7.888, 2.96, 15.418], [3.496, 8.723, 15.421], [6.169, 6.98, 15.412], [0.463, 4.073, 15.426], [3.331, 5.554, 15.441], [0.627, 7.299, 15.448], [-2.335, 2.64, 15.449], [-5.024, 4.38, 15.435], [-2.179, 5.842, 15.427], [-2.03, 9.019, 15.383], [-6.846, 4.46, 16.676], [4.323, 7.093, 16.653], [1.307, 2.472, 16.692], [-1.383, 4.185, 16.694], [-3.872, 9.086, 16.708], [-1.038, 10.595, 16.722], [-1.156, 7.385, 16.713], [4.177, 3.879, 16.738], [-4.034, 5.959, 16.742], [-4.166, 2.737, 16.753], [1.491, 5.649, 16.738], [1.619, 8.823, 16.743], [-1.488, 1.005, 16.76], [-2.86, 10.654, 18.031], [5.164, 5.444, 18.028], [2.324, 4.0, 18.022], [-0.52, 2.545, 18.039], [5.335, 8.627, 18.031], [2.487, 7.187, 18.029], [-0.352, 5.742, 18.035], [-3.198, 4.292, 18.03], [-6.036, 2.836, 18.03], [-0.183, 8.925, 18.034], [-3.026, 7.47, 18.037], [-5.867, 6.026, 18.031], [-8.709, 4.574, 18.032], [-2.366, 2.651, 19.378], [3.482, 8.727, 19.368], [0.65, 7.274, 19.386], [-2.196, 5.82, 19.366], [-5.047, 4.399, 19.364], [-7.872, 2.932, 19.366], [-2.019, 9.025, 19.353], [-4.864, 7.573, 19.385], [-7.713, 6.142, 19.35], [0.326, 0.904, 19.375], [6.168, 7.0, 19.35], [3.327, 5.549, 19.364], [0.481, 4.092, 19.36], [-1.524, 1.006, 20.622], [4.33, 7.086, 20.616], [1.488, 5.639, 20.618], [-1.349, 4.192, 20.613], [-4.201, 2.742, 20.616], [1.661, 8.824, 20.623], [-1.192, 7.378, 20.622], [-4.032, 5.934, 20.625], [-6.87, 4.483, 20.622], [-1.025, 10.562, 20.626], [-3.864, 9.114, 20.623], [4.159, 3.899, 20.62], [1.323, 2.453, 20.618], [-3.198, 4.294, 21.863], [-6.017, 2.826, 21.89], [-0.176, 8.934, 21.87], [-3.021, 7.47, 21.888], [-5.863, 6.032, 21.884], [-8.704, 4.572, 21.872], [-2.862, 10.654, 21.874], [5.152, 5.43, 21.888], [2.325, 4.008, 21.862], [-0.522, 2.552, 21.867], [5.33, 8.631, 21.887], [2.477, 7.185, 21.882], [-0.346, 5.733, 21.882], [-2.357, 2.644, 23.195], [3.494, 8.719, 23.225], [0.65, 7.281, 23.211], [-2.201, 5.835, 23.211], [-5.037, 4.401, 23.207], [-7.873, 2.932, 23.21], [-2.027, 9.019, 23.205], [-4.873, 7.573, 23.231], [-7.707, 6.13, 23.216], [0.326, 0.908, 23.203], [6.166, 6.985, 23.215], [3.336, 5.541, 23.22], [0.485, 4.088, 23.205]]}}, {"contact_face": "(111)", "contact_strains_percent": [0.6, 0.6], "area_angstrom2": 114.5, "formula": "C65Cd48Nb78Se57", "electron_barrier_eV": 0.26, "hole_barrier_eV": 1.15, "interface_energy_J_per_m2": 0.02, "rough_electron_barrier_at_the_opposite_face_eV": -0.43, "depth_of_the_deepest_atom_whose_bonding_differs_from_the_bulks_angstrom": 3.4, "k_mesh": [4, 4, 1], "largest_force_eV_per_angstrom": 0.079, "relaxation_settled": true, "thickest_mixed_layer_angstrom": 0.0, "contact_atoms": 143, "contact_atoms_over_3.6_angstrom_from_the_semiconductors": 97, "structure_from_the_learned_potential": {"lattice_angstrom": [[8.692, 7.528, 0.0], [-10.865, 3.764, 0.0], [-3.946, -2.909, 40.816]], "species": ["Nb", "Nb", "Nb", "Nb", "Nb", "Nb", "Nb", "Nb", "Nb", "Nb", "Nb", "Nb", "Nb", "C", "C", "C", "C", "C", "C", "C", "C", "C", "C", "C", "C", "C", "Nb", "Nb", "Nb", "Nb", "Nb", "Nb", "Nb", "Nb", "Nb", "Nb", "Nb", "Nb", "Nb", "Se", "Se", "Se", "Se", "Se", "Se", "Se", "Se", "Se", "Cd", "Cd", "Cd", "Cd", "Cd", "Cd", "Cd", "Se", "Se", "Se", "Se", "Se", "Se", "Se", "Cd", "Cd", "Cd", "Cd", "Cd", "Cd", "Cd", "Se", "Se", "Se", "Se", "Se", "Se", "Se", "Cd", "Cd", "Cd", "Cd", "Cd", "Cd", "Cd", "Se", "Se", "Se", "Se", "Se", "Se", "Se", "Cd", "Cd", "Cd", "Cd", "Cd", "Cd", "Cd", "Se", "Se", "Se", "Se", "Se", "Se", "Se", "Cd", "Cd", "Cd", "Cd", "Cd", "Cd", "Cd", "Se", "Se", "Se", "Se", "Se", "Se", "Se", "Cd", "Cd", "Cd", "Cd", "Cd", "Cd", "Cd", "Se", "Se", "Se", "Se", "Se", "Se", "Se", "Cd", "Cd", "Cd", "Cd", "Cd", "Cd", "Se", "Se", "Se", "Se", "Se", "Se", "Nb", "Nb", "Nb", "Nb", "Nb", "Nb", "Nb", "Nb", "Nb", "Nb", "Nb", "Nb", "Nb", "C", "C", "C", "C", "C", "C", "C", "C", "C", "C", "C", "C", "C", "Nb", "Nb", "Nb", "Nb", "Nb", "Nb", "Nb", "Nb", "Nb", "Nb", "Nb", "Nb", "Nb", "C", "C", "C", "C", "C", "C", "C", "C", "C", "C", "C", "C", "C", "Nb", "Nb", "Nb", "Nb", "Nb", "Nb", "Nb", "Nb", "Nb", "Nb", "Nb", "Nb", "Nb", "C", "C", "C", "C", "C", "C", "C", "C", "C", "C", "C", "C", "C", "Nb", "Nb", "Nb", "Nb", "Nb", "Nb", "Nb", "Nb", "Nb", "Nb", "Nb", "Nb", "Nb", "C", "C", "C", "C", "C", "C", "C", "C", "C", "C", "C", "C", "C"], "cartesian_positions_angstrom": [[-9.546, 4.91, -16.317], [-6.339, 4.654, -16.293], [-2.711, 9.8, -16.28], [3.722, 9.29, -16.288], [0.514, 9.495, -16.264], [0.024, 4.058, -16.26], [-4.523, 7.292, -16.249], [5.086, 6.344, -16.253], [-1.879, 1.435, -16.246], [-1.292, 6.921, -16.233], [1.845, 6.638, -16.218], [3.202, 3.732, -16.231], [-3.213, 4.339, -16.224], [-0.167, 2.241, -15.028], [-1.02, 10.564, -15.032], [0.351, 7.633, -14.94], [3.53, 7.425, -14.96], [-1.448, 5.09, -14.946], [2.166, 10.316, -14.968], [1.635, 4.8, -14.938], [6.705, 7.145, -14.931], [-7.886, 5.685, -14.952], [-4.681, 5.427, -14.934], [-2.805, 7.985, -14.926], [-6.015, 8.292, -14.903], [-3.323, 2.543, -14.89], [-8.041, 3.874, -13.936], [-2.462, 11.671, -13.882], [-1.121, 8.774, -13.829], [5.113, 8.189, -13.821], [3.352, 5.581, -13.816], [-2.995, 6.165, -13.813], [2.001, 8.474, -13.811], [-6.14, 6.407, -13.794], [-4.942, 3.535, -13.804], [-1.59, 3.29, -13.795], [1.443, 2.977, -13.785], [-4.316, 9.082, -13.713], [0.184, 5.851, -13.612], [-2.432, 9.956, -11.923], [4.971, 6.413, -11.917], [-4.484, 7.152, -11.91], [-6.703, 4.625, -11.916], [3.767, 9.343, -11.889], [-0.2, 2.041, -11.881], [1.92, 4.668, -11.846], [0.383, 7.871, -11.858], [-1.733, 5.027, -11.835], [-4.327, 7.524, -9.189], [-0.048, 0.026, -9.42], [4.347, 7.557, -9.366], [-2.096, 3.814, -9.326], [0.021, 7.582, -9.164], [-6.516, 3.832, -9.245], [2.188, 3.802, -9.229], [-8.746, 5.04, -8.496], [4.364, 5.043, -8.434], [-4.3, 4.999, -8.45], [-2.171, 8.821, -8.428], [-2.182, 1.299, -8.517], [0.031, 5.073, -8.403], [2.212, 8.844, -8.438], [-8.692, 5.018, -5.757], [4.346, 5.018, -5.757], [-4.346, 5.018, -5.757], [-2.173, 8.782, -5.757], [-2.173, 1.255, -5.757], [0.0, 5.018, -5.757], [2.173, 8.782, -5.757], [-6.519, 3.764, -4.877], [-4.346, 7.528, -4.877], [-2.173, 3.764, -4.877], [0.0, 7.528, -4.877], [0.0, 0.0, -4.877], [2.173, 3.764, -4.877], [4.346, 7.528, -4.877], [-6.519, 3.764, -2.212], [-4.346, 7.528, -2.212], [-2.173, 3.764, -2.212], [0.0, 7.528, -2.212], [0.0, 0.0, -2.212], [2.173, 3.764, -2.212], [4.346, 7.528, -2.212], [-8.692, 5.018, -1.332], [4.346, 5.018, -1.332], [-4.346, 5.018, -1.332], [-2.173, 8.782, -1.332], [-2.173, 1.255, -1.332], [0.0, 5.018, -1.332], [2.173, 8.782, -1.332], [-8.692, 5.018, 1.332], [4.346, 5.018, 1.332], [-4.346, 5.018, 1.332], [-2.173, 8.782, 1.332], [-2.173, 1.255, 1.332], [0.0, 5.018, 1.332], [2.173, 8.782, 1.332], [-6.519, 3.764, 2.212], [-4.346, 7.528, 2.212], [-2.173, 3.764, 2.212], [0.0, 7.528, 2.212], [0.0, 0.0, 2.212], [2.173, 3.764, 2.212], [4.346, 7.528, 2.212], [-6.519, 3.764, 4.877], [-4.346, 7.528, 4.877], [-2.173, 3.764, 4.877], [0.0, 7.528, 4.877], [0.0, 0.0, 4.877], [2.173, 3.764, 4.877], [4.346, 7.528, 4.877], [-8.692, 5.018, 5.757], [4.346, 5.018, 5.757], [-4.346, 5.018, 5.757], [-2.173, 8.782, 5.757], [-2.173, 1.255, 5.757], [0.0, 5.018, 5.757], [2.173, 8.782, 5.757], [-8.699, 5.01, 8.445], [4.427, 5.013, 8.468], [-4.335, 5.221, 8.368], [-2.226, 8.756, 8.434], [-2.189, 1.278, 8.361], [0.023, 4.97, 8.365], [2.15, 8.725, 8.43], [-4.322, 7.589, 9.406], [-2.212, 3.796, 9.255], [-6.413, 3.75, 9.218], [4.365, 7.601, 9.372], [-0.05, 0.057, 9.353], [-0.041, 7.427, 9.353], [2.141, 3.729, 9.382], [-5.422, 3.566, 11.632], [-0.362, 6.386, 11.803], [4.832, 8.487, 11.825], [-0.724, 0.762, 11.816], [1.167, 3.518, 11.836], [-2.041, 3.724, 11.856], [-5.061, 6.129, 12.332], [-8.43, 4.524, 12.327], [1.613, 8.886, 12.351], [-1.647, 9.097, 12.372], [2.856, 5.868, 12.397], [6.068, 5.738, 12.41], [0.081, 10.039, 14.16], [-3.676, 4.826, 14.244], [-6.739, 5.126, 14.264], [-0.462, 4.524, 14.253], [-2.266, 1.896, 14.256], [1.453, 7.116, 14.277], [-3.112, 10.236, 14.285], [-5.441, 2.157, 14.273], [4.579, 6.748, 14.306], [0.944, 1.639, 14.289], [-4.945, 7.707, 14.353], [-1.735, 7.429, 14.333], [2.73, 4.257, 14.389], [-6.918, 3.276, 15.361], [-3.755, 2.981, 15.373], [-10.115, 3.573, 15.377], [6.257, 7.606, 15.387], [-0.612, 2.681, 15.386], [-0.112, 8.183, 15.398], [-1.966, 5.542, 15.398], [1.225, 5.265, 15.424], [2.589, 2.355, 15.444], [3.066, 7.896, 15.436], [-3.256, 8.463, 15.465], [4.423, 4.985, 15.499], [-5.086, 5.845, 15.492], [1.522, 8.982, 16.688], [-0.765, 0.833, 16.688], [-8.44, 4.27, 16.706], [4.763, 8.658, 16.697], [-2.092, 3.725, 16.698], [-5.257, 4.001, 16.706], [-1.563, 9.3, 16.72], [-0.246, 6.314, 16.719], [-3.415, 6.611, 16.734], [-6.602, 6.889, 16.745], [1.035, 3.433, 16.738], [6.106, 5.818, 16.764], [2.897, 6.077, 16.764], [-2.268, 1.901, 18.038], [-0.44, 4.505, 18.053], [-3.598, 4.781, 18.054], [-6.769, 5.064, 18.054], [0.918, 1.601, 18.039], [1.393, 7.135, 18.048], [-1.751, 7.42, 18.043], [-4.928, 7.697, 18.061], [2.734, 4.209, 18.053], [-5.443, 2.18, 18.037], [0.082, 10.009, 18.074], [-3.093, 10.314, 18.065], [4.583, 6.839, 18.061], [-1.928, 5.592, 19.36], [-0.103, 8.172, 19.362], [-3.266, 8.465, 19.362], [4.414, 4.985, 19.345], [1.251, 5.292, 19.35], [-6.934, 3.256, 19.352], [-10.12, 3.552, 19.338], [6.252, 7.612, 19.363], [3.081, 7.897, 19.35], [-5.114, 5.866, 19.362], [2.59, 2.392, 19.36], [-0.593, 2.666, 19.348], [-3.779, 2.966, 19.37], [-2.091, 3.732, 20.626], [-0.254, 6.336, 20.651], [-3.434, 6.637, 20.634], [-6.612, 6.922, 20.646], [1.079, 3.444, 20.629], [1.581, 8.948, 20.647], [-1.595, 9.241, 20.654], [6.084, 5.762, 20.644], [2.916, 6.048, 20.637], [-5.27, 4.028, 20.648], [-8.45, 4.316, 20.641], [-0.765, 0.841, 20.637], [4.749, 8.661, 20.654], [-1.77, 7.398, 21.932], [0.095, 10.02, 21.934], [-3.107, 10.312, 21.922], [4.574, 6.84, 21.926], [1.428, 7.122, 21.929], [-6.77, 5.072, 21.936], [0.882, 1.613, 21.93], [-2.262, 1.917, 21.937], [-5.453, 2.196, 21.933], [-4.928, 7.691, 21.932], [2.745, 4.229, 21.949], [-0.437, 4.492, 21.927], [-3.581, 4.815, 21.915], [-1.911, 5.552, 23.239], [-0.091, 8.185, 23.219], [-3.263, 8.452, 23.227], [4.402, 4.988, 23.22], [1.231, 5.272, 23.221], [-6.946, 3.261, 23.254], [-10.119, 3.553, 23.226], [6.264, 7.608, 23.223], [3.072, 7.899, 23.247], [-5.105, 5.844, 23.227], [2.57, 2.374, 23.195], [-0.588, 2.67, 23.251], [-3.76, 2.976, 23.22]]}, "structure_relaxed_in_r2scan": {"lattice_angstrom": [[8.692, 7.528, 0.0], [-10.865, 3.764, 0.0], [-3.931, -2.854, 40.773]], "species": ["Nb", "Nb", "Nb", "Nb", "Nb", "Nb", "Nb", "Nb", "Nb", "Nb", "Nb", "Nb", "Nb", "C", "C", "C", "C", "C", "C", "C", "C", "C", "C", "C", "C", "C", "Nb", "Nb", "Nb", "Nb", "Nb", "Nb", "Nb", "Nb", "Nb", "Nb", "Nb", "Nb", "Nb", "Se", "Se", "Se", "Se", "Se", "Se", "Se", "Se", "Se", "Cd", "Cd", "Cd", "Cd", "Cd", "Cd", "Cd", "Se", "Se", "Se", "Se", "Se", "Se", "Se", "Cd", "Cd", "Cd", "Cd", "Cd", "Cd", "Cd", "Se", "Se", "Se", "Se", "Se", "Se", "Se", "Cd", "Cd", "Cd", "Cd", "Cd", "Cd", "Cd", "Se", "Se", "Se", "Se", "Se", "Se", "Se", "Cd", "Cd", "Cd", "Cd", "Cd", "Cd", "Cd", "Se", "Se", "Se", "Se", "Se", "Se", "Se", "Cd", "Cd", "Cd", "Cd", "Cd", "Cd", "Cd", "Se", "Se", "Se", "Se", "Se", "Se", "Se", "Cd", "Cd", "Cd", "Cd", "Cd", "Cd", "Cd", "Se", "Se", "Se", "Se", "Se", "Se", "Se", "Cd", "Cd", "Cd", "Cd", "Cd", "Cd", "Se", "Se", "Se", "Se", "Se", "Se", "Nb", "Nb", "Nb", "Nb", "Nb", "Nb", "Nb", "Nb", "Nb", "Nb", "Nb", "Nb", "Nb", "C", "C", "C", "C", "C", "C", "C", "C", "C", "C", "C", "C", "C", "Nb", "Nb", "Nb", "Nb", "Nb", "Nb", "Nb", "Nb", "Nb", "Nb", "Nb", "Nb", "Nb", "C", "C", "C", "C", "C", "C", "C", "C", "C", "C", "C", "C", "C", "Nb", "Nb", "Nb", "Nb", "Nb", "Nb", "Nb", "Nb", "Nb", "Nb", "Nb", "Nb", "Nb", "C", "C", "C", "C", "C", "C", "C", "C", "C", "C", "C", "C", "C", "Nb", "Nb", "Nb", "Nb", "Nb", "Nb", "Nb", "Nb", "Nb", "Nb", "Nb", "Nb", "Nb", "C", "C", "C", "C", "C", "C", "C", "C", "C", "C", "C", "C", "C"], "cartesian_positions_angstrom": [[-9.548, 4.832, -16.265], [-6.347, 4.574, -16.243], [-2.661, 9.75, -16.238], [3.675, 9.218, -16.242], [0.527, 9.491, -16.236], [0.005, 3.988, -16.228], [-4.498, 7.19, -16.221], [5.031, 6.3, -16.222], [-1.859, 1.398, -16.221], [-1.31, 6.85, -16.208], [1.883, 6.588, -16.181], [3.185, 3.654, -16.214], [-3.202, 4.293, -16.203], [-0.168, 2.194, -14.97], [-0.992, 10.528, -14.972], [0.353, 7.617, -14.928], [3.508, 7.364, -14.922], [-1.466, 5.032, -14.917], [2.159, 10.269, -14.959], [1.649, 4.75, -14.925], [6.71, 7.103, -14.928], [-7.886, 5.626, -14.935], [-4.68, 5.341, -14.932], [-2.79, 7.92, -14.901], [-6.019, 8.213, -14.918], [-3.311, 2.48, -14.909], [-8.023, 3.822, -13.886], [-2.474, 11.609, -13.827], [-1.145, 8.743, -13.787], [5.114, 8.12, -13.803], [3.4, 5.499, -13.779], [-3.028, 6.09, -13.777], [2.042, 8.468, -13.772], [-6.128, 6.346, -13.773], [-4.925, 3.464, -13.8], [-1.63, 3.223, -13.737], [1.482, 2.928, -13.746], [-4.324, 9.017, -13.705], [0.183, 5.813, -13.596], [-2.452, 9.897, -11.881], [4.99, 6.358, -11.891], [-4.484, 7.098, -11.884], [-6.758, 4.621, -11.842], [3.868, 9.35, -11.832], [-0.164, 1.971, -11.852], [1.901, 4.65, -11.831], [0.4, 7.817, -11.858], [-1.7, 5.003, -11.816], [-4.341, 7.548, -9.189], [-0.049, 0.07, -9.462], [4.367, 7.597, -9.41], [-2.112, 3.84, -9.343], [-0.001, 7.576, -9.2], [-6.511, 3.803, -9.242], [2.194, 3.798, -9.254], [-8.74, 5.04, -8.464], [4.356, 5.078, -8.415], [-4.313, 5.016, -8.42], [-2.177, 8.847, -8.409], [-2.178, 1.328, -8.486], [0.031, 5.07, -8.382], [2.207, 8.823, -8.419], [-8.692, 5.018, -5.757], [4.346, 5.018, -5.757], [-4.346, 5.018, -5.757], [-2.173, 8.782, -5.757], [-2.173, 1.255, -5.757], [0.0, 5.018, -5.757], [2.173, 8.782, -5.757], [-6.519, 3.764, -4.877], [-4.346, 7.528, -4.877], [-2.173, 3.764, -4.877], [0.0, 7.528, -4.877], [0.0, 0.0, -4.877], [2.173, 3.764, -4.877], [4.346, 7.528, -4.877], [-6.519, 3.764, -2.212], [-4.346, 7.528, -2.212], [-2.173, 3.764, -2.212], [0.0, 7.528, -2.212], [0.0, 0.0, -2.212], [2.173, 3.764, -2.212], [4.346, 7.528, -2.212], [-8.692, 5.018, -1.332], [4.346, 5.018, -1.332], [-4.346, 5.018, -1.332], [-2.173, 8.782, -1.332], [-2.173, 1.255, -1.332], [0.0, 5.018, -1.332], [2.173, 8.782, -1.332], [-8.692, 5.018, 1.332], [4.346, 5.018, 1.332], [-4.346, 5.018, 1.332], [-2.173, 8.782, 1.332], [-2.173, 1.255, 1.332], [0.0, 5.018, 1.332], [2.173, 8.782, 1.332], [-6.519, 3.764, 2.212], [-4.346, 7.528, 2.212], [-2.173, 3.764, 2.212], [0.0, 7.528, 2.212], [0.0, 0.0, 2.212], [2.173, 3.764, 2.212], [4.346, 7.528, 2.212], [-6.519, 3.764, 4.877], [-4.346, 7.528, 4.877], [-2.173, 3.764, 4.877], [0.0, 7.528, 4.877], [0.0, 0.0, 4.877], [2.173, 3.764, 4.877], [4.346, 7.528, 4.877], [-8.692, 5.018, 5.757], [4.346, 5.018, 5.757], [-4.346, 5.018, 5.757], [-2.173, 8.782, 5.757], [-2.173, 1.255, 5.757], [0.0, 5.018, 5.757], [2.173, 8.782, 5.757], [-8.697, 5.005, 8.467], [4.402, 5.028, 8.488], [-4.366, 5.226, 8.377], [-2.234, 8.769, 8.46], [-2.201, 1.28, 8.37], [0.015, 4.98, 8.372], [2.131, 8.725, 8.448], [-4.346, 7.599, 9.398], [-2.232, 3.81, 9.215], [-6.419, 3.741, 9.235], [4.352, 7.606, 9.366], [-0.055, 0.065, 9.348], [-0.057, 7.432, 9.357], [2.138, 3.732, 9.363], [-5.401, 3.549, 11.676], [-0.392, 6.356, 11.834], [4.91, 8.502, 11.834], [-0.704, 0.774, 11.858], [1.127, 3.562, 11.844], [-2.007, 3.693, 11.84], [-5.036, 6.096, 12.352], [-8.438, 4.489, 12.333], [1.623, 8.887, 12.359], [-1.613, 9.099, 12.38], [2.873, 5.87, 12.4], [6.088, 5.749, 12.417], [0.1, 10.016, 14.216], [-3.645, 4.828, 14.276], [-6.757, 5.096, 14.288], [-0.457, 4.501, 14.254], [-2.274, 1.902, 14.252], [1.5, 7.142, 14.293], [-3.094, 10.215, 14.301], [-5.45, 2.15, 14.301], [4.587, 6.731, 14.311], [0.986, 1.621, 14.309], [-4.902, 7.718, 14.342], [-1.731, 7.44, 14.348], [2.731, 4.261, 14.393], [-6.895, 3.27, 15.432], [-3.754, 2.972, 15.406], [-10.111, 3.589, 15.435], [6.273, 7.63, 15.427], [-0.598, 2.668, 15.395], [-0.105, 8.15, 15.451], [-1.937, 5.554, 15.426], [1.237, 5.246, 15.448], [2.612, 2.37, 15.475], [3.083, 7.891, 15.474], [-3.242, 8.45, 15.501], [4.438, 4.971, 15.508], [-5.066, 5.837, 15.518], [1.562, 8.962, 16.747], [-0.762, 0.856, 16.73], [-8.417, 4.312, 16.75], [4.736, 8.659, 16.718], [-2.077, 3.728, 16.722], [-5.237, 4.0, 16.76], [-1.587, 9.264, 16.742], [-0.228, 6.298, 16.732], [-3.392, 6.648, 16.765], [-6.601, 6.917, 16.744], [1.072, 3.416, 16.767], [6.116, 5.77, 16.767], [2.923, 6.057, 16.781], [-2.255, 1.905, 18.05], [-0.423, 4.502, 18.05], [-3.585, 4.789, 18.055], [-6.766, 5.078, 18.068], [0.931, 1.603, 18.054], [1.42, 7.118, 18.06], [-1.744, 7.408, 18.068], [-4.922, 7.698, 18.067], [2.757, 4.214, 18.071], [-5.429, 2.186, 18.06], [0.092, 10.008, 18.052], [-3.088, 10.309, 18.054], [4.604, 6.824, 18.061], [-1.931, 5.547, 19.386], [-0.081, 8.163, 19.376], [-3.26, 8.485, 19.407], [4.434, 4.987, 19.417], [1.244, 5.274, 19.398], [-6.922, 3.255, 19.392], [-10.09, 3.542, 19.371], [6.268, 7.59, 19.385], [3.101, 7.905, 19.394], [-5.096, 5.868, 19.395], [2.588, 2.388, 19.401], [-0.568, 2.681, 19.379], [-3.744, 2.96, 19.388], [-2.086, 3.732, 20.652], [-0.245, 6.344, 20.65], [-3.415, 6.622, 20.642], [-6.6, 6.913, 20.652], [1.094, 3.447, 20.657], [1.581, 8.94, 20.648], [-1.579, 9.245, 20.647], [6.106, 5.77, 20.644], [2.927, 6.058, 20.648], [-5.252, 4.027, 20.648], [-8.441, 4.311, 20.65], [-0.752, 0.841, 20.646], [4.769, 8.655, 20.645], [-1.751, 7.402, 21.897], [0.09, 10.005, 21.906], [-3.105, 10.294, 21.901], [4.618, 6.811, 21.906], [1.445, 7.107, 21.914], [-6.767, 5.085, 21.904], [0.92, 1.619, 21.914], [-2.275, 1.914, 21.922], [-5.438, 2.188, 21.92], [-4.924, 7.692, 21.885], [2.77, 4.201, 21.91], [-0.412, 4.503, 21.9], [-3.601, 4.794, 21.914], [-1.911, 5.562, 23.237], [-0.076, 8.173, 23.231], [-3.254, 8.462, 23.218], [4.424, 4.987, 23.232], [1.246, 5.276, 23.24], [-6.929, 3.258, 23.246], [-10.102, 3.551, 23.233], [6.279, 7.607, 23.239], [3.088, 7.892, 23.244], [-5.099, 5.854, 23.232], [2.596, 2.379, 23.25], [-0.58, 2.674, 23.244], [-3.75, 2.97, 23.257]]}}, {"contact_face": "(111)", "contact_strains_percent": [3.7, 3.7], "area_angstrom2": 65.4, "formula": "C35Cd27Nb42Se32", "electron_barrier_eV": 0.61, "hole_barrier_eV": 0.8, "interface_energy_J_per_m2": 0.22, "rough_electron_barrier_at_the_opposite_face_eV": -0.69, "depth_of_the_deepest_atom_whose_bonding_differs_from_the_bulks_angstrom": 3.5, "k_mesh": [4, 4, 1], "largest_force_eV_per_angstrom": 0.045, "relaxation_settled": true, "thickest_mixed_layer_angstrom": 0.0, "contact_atoms": 77, "contact_atoms_over_3.6_angstrom_from_the_semiconductors": 49, "structure_from_the_learned_potential": {"lattice_angstrom": [[8.692, 0.0, 0.0], [4.346, 7.528, 0.0], [-3.114, 1.431, 40.399]], "species": ["Nb", "Nb", "Nb", "Nb", "Nb", "Nb", "Nb", "C", "C", "C", "C", "C", "C", "C", "Nb", "Nb", "Nb", "Nb", "Nb", "Nb", "Nb", "Se", "Se", "Se", "Se", "Cd", "Cd", "Cd", "Cd", "Se", "Se", "Se", "Se", "Cd", "Cd", "Cd", "Cd", "Se", "Se", "Se", "Se", "Cd", "Cd", "Cd", "Cd", "Se", "Se", "Se", "Se", "Cd", "Cd", "Cd", "Cd", "Se", "Se", "Se", "Se", "Cd", "Cd", "Cd", "Cd", "Se", "Se", "Se", "Se", "Cd", "Cd", "Cd", "Cd", "Se", "Se", "Se", "Se", "Cd", "Cd", "Cd", "Se", "Se", "Se", "Se", "Nb", "Nb", "Nb", "Nb", "Nb", "Nb", "Nb", "C", "C", "C", "C", "C", "C", "C", "Nb", "Nb", "Nb", "Nb", "Nb", "Nb", "Nb", "C", "C", "C", "C", "C", "C", "C", "Nb", "Nb", "Nb", "Nb", "Nb", "Nb", "Nb", "C", "C", "C", "C", "C", "C", "C", "Nb", "Nb", "Nb", "Nb", "Nb", "Nb", "Nb", "C", "C", "C", "C", "C", "C", "C"], "cartesian_positions_angstrom": [[4.352, 2.509, -16.244], [7.494, 3.617, -16.2], [8.086, 6.764, -16.201], [10.514, 4.678, -16.2], [6.844, 0.371, -16.188], [4.962, 5.738, -16.192], [1.254, 1.424, -16.19], [13.044, 7.527, -14.973], [3.706, 4.311, -14.93], [3.114, 1.047, -14.929], [6.234, 2.169, -14.93], [6.817, 5.384, -14.849], [9.956, 6.462, -14.852], [9.319, 3.206, -14.849], [2.516, 2.91, -13.878], [4.922, 0.717, -13.878], [5.617, 3.897, -13.876], [8.062, 1.748, -13.811], [11.85, 6.103, -13.812], [6.183, 7.203, -13.81], [8.699, 5.024, -13.702], [10.772, 4.517, -11.908], [7.23, 3.475, -11.908], [8.094, 7.064, -11.908], [13.045, 7.53, -11.895], [6.601, 3.687, -9.248], [8.587, 7.506, -9.252], [10.902, 3.876, -9.25], [0.003, 0.006, -9.203], [6.455, 1.184, -8.47], [8.696, 5.024, -8.403], [2.143, 1.355, -8.47], [4.449, 5.004, -8.47], [6.519, 1.255, -5.757], [8.692, 5.018, -5.757], [2.173, 1.255, -5.757], [4.346, 5.018, -5.757], [0.0, 0.0, -4.877], [2.173, 3.764, -4.877], [4.346, 0.0, -4.877], [6.519, 3.764, -4.877], [0.0, 0.0, -2.212], [2.173, 3.764, -2.212], [4.346, 0.0, -2.212], [6.519, 3.764, -2.212], [6.519, 1.255, -1.332], [8.692, 5.018, -1.332], [2.173, 1.255, -1.332], [4.346, 5.018, -1.332], [6.519, 1.255, 1.332], [8.692, 5.018, 1.332], [2.173, 1.255, 1.332], [4.346, 5.018, 1.332], [0.0, 0.0, 2.212], [2.173, 3.764, 2.212], [4.346, 0.0, 2.212], [6.519, 3.764, 2.212], [0.0, 0.0, 4.877], [2.173, 3.764, 4.877], [4.346, 0.0, 4.877], [6.519, 3.764, 4.877], [6.519, 1.255, 5.757], [8.692, 5.018, 5.757], [2.173, 1.255, 5.757], [4.346, 5.018, 5.757], [6.466, 1.128, 8.396], [8.613, 5.123, 8.395], [2.306, 1.264, 8.394], [4.342, 5.015, 8.493], [4.346, -0.003, 9.385], [6.527, 3.655, 9.296], [0.086, 0.059, 9.3], [10.765, 3.803, 9.302], [0.462, 0.715, 11.805], [6.887, 3.015, 11.805], [10.014, 3.825, 11.807], [7.442, 6.039, 12.354], [3.677, 1.83, 12.354], [10.608, 7.197, 12.356], [4.342, 5.022, 12.386], [2.511, 0.358, 14.202], [5.564, 1.41, 14.203], [9.296, 5.766, 14.202], [8.688, 2.511, 14.226], [6.181, 4.71, 14.246], [12.385, 6.771, 14.246], [3.154, 3.584, 14.246], [1.845, 2.149, 15.29], [8.077, 4.293, 15.291], [7.45, 1.091, 15.291], [4.342, 0.002, 15.307], [5.592, 6.452, 15.324], [11.17, 5.386, 15.325], [4.958, 3.222, 15.326], [0.62, 0.712, 16.577], [6.822, 2.872, 16.577], [9.939, 3.95, 16.577], [10.565, 7.187, 16.607], [7.457, 6.078, 16.609], [3.702, 1.797, 16.609], [4.344, 5.021, 16.636], [12.411, 6.818, 17.892], [2.479, 0.352, 17.884], [5.58, 1.437, 17.882], [3.097, 3.578, 17.892], [8.69, 2.508, 17.878], [6.214, 4.66, 17.892], [9.315, 5.736, 17.884], [1.861, 2.151, 19.147], [4.969, 3.226, 19.148], [8.068, 4.303, 19.148], [5.584, 6.459, 19.148], [11.169, 5.379, 19.148], [4.344, 0.003, 19.148], [7.445, 1.079, 19.147], [0.614, 0.718, 20.399], [3.725, 1.789, 20.403], [6.826, 2.865, 20.403], [4.343, 5.014, 20.4], [9.932, 3.94, 20.399], [7.45, 6.093, 20.398], [10.551, 7.172, 20.403], [3.101, 3.586, 21.649], [6.213, 4.659, 21.658], [9.312, 5.738, 21.647], [2.48, 0.365, 21.657], [12.41, 6.807, 21.658], [5.584, 1.436, 21.652], [8.689, 2.511, 21.646], [1.851, 2.142, 22.916], [4.961, 3.233, 22.923], [8.068, 4.309, 22.916], [5.584, 6.45, 22.908], [11.181, 5.37, 22.916], [4.336, -0.01, 22.922], [7.456, 1.071, 22.922]]}, "structure_relaxed_in_r2scan": {"lattice_angstrom": [[8.692, 0.0, 0.0], [4.346, 7.528, 0.0], [-3.125, 1.439, 40.448]], "species": ["Nb", "Nb", "Nb", "Nb", "Nb", "Nb", "Nb", "C", "C", "C", "C", "C", "C", "C", "Nb", "Nb", "Nb", "Nb", "Nb", "Nb", "Nb", "Se", "Se", "Se", "Se", "Cd", "Cd", "Cd", "Cd", "Se", "Se", "Se", "Se", "Cd", "Cd", "Cd", "Cd", "Se", "Se", "Se", "Se", "Cd", "Cd", "Cd", "Cd", "Se", "Se", "Se", "Se", "Cd", "Cd", "Cd", "Cd", "Se", "Se", "Se", "Se", "Cd", "Cd", "Cd", "Cd", "Se", "Se", "Se", "Se", "Cd", "Cd", "Cd", "Cd", "Se", "Se", "Se", "Se", "Cd", "Cd", "Cd", "Se", "Se", "Se", "Se", "Nb", "Nb", "Nb", "Nb", "Nb", "Nb", "Nb", "C", "C", "C", "C", "C", "C", "C", "Nb", "Nb", "Nb", "Nb", "Nb", "Nb", "Nb", "C", "C", "C", "C", "C", "C", "C", "Nb", "Nb", "Nb", "Nb", "Nb", "Nb", "Nb", "C", "C", "C", "C", "C", "C", "C", "Nb", "Nb", "Nb", "Nb", "Nb", "Nb", "Nb", "C", "C", "C", "C", "C", "C", "C"], "cartesian_positions_angstrom": [[4.346, 2.502, -16.281], [7.481, 3.581, -16.23], [8.064, 6.766, -16.18], [10.529, 4.687, -16.191], [6.858, 0.407, -16.179], [4.912, 5.71, -16.187], [1.302, 1.382, -16.194], [13.043, 7.529, -14.967], [3.726, 4.304, -14.917], [3.107, 1.061, -14.932], [6.231, 2.147, -14.916], [6.795, 5.366, -14.893], [9.96, 6.485, -14.891], [9.356, 3.202, -14.887], [2.547, 2.929, -13.874], [4.891, 0.714, -13.888], [5.648, 3.873, -13.873], [8.079, 1.814, -13.788], [11.808, 6.074, -13.792], [6.206, 7.19, -13.806], [8.696, 5.02, -13.678], [10.745, 4.512, -11.89], [7.241, 3.495, -11.886], [8.101, 7.062, -11.892], [13.043, 7.529, -11.946], [6.592, 3.705, -9.261], [8.608, 7.507, -9.272], [10.893, 3.861, -9.268], [0.009, 0.009, -9.271], [6.471, 1.19, -8.455], [8.697, 5.024, -8.381], [2.147, 1.34, -8.454], [4.435, 5.015, -8.455], [6.519, 1.255, -5.757], [8.692, 5.018, -5.757], [2.173, 1.255, -5.757], [4.346, 5.018, -5.757], [0.0, 0.0, -4.877], [2.173, 3.764, -4.877], [4.346, 0.0, -4.877], [6.519, 3.764, -4.877], [0.0, 0.0, -2.212], [2.173, 3.764, -2.212], [4.346, 0.0, -2.212], [6.519, 3.764, -2.212], [6.519, 1.255, -1.332], [8.692, 5.018, -1.332], [2.173, 1.255, -1.332], [4.346, 5.018, -1.332], [6.519, 1.255, 1.332], [8.692, 5.018, 1.332], [2.173, 1.255, 1.332], [4.346, 5.018, 1.332], [0.0, 0.0, 2.212], [2.173, 3.764, 2.212], [4.346, 0.0, 2.212], [6.519, 3.764, 2.212], [0.0, 0.0, 4.877], [2.173, 3.764, 4.877], [4.346, 0.0, 4.877], [6.519, 3.764, 4.877], [6.519, 1.255, 5.757], [8.692, 5.018, 5.757], [2.173, 1.255, 5.757], [4.346, 5.018, 5.757], [6.473, 1.138, 8.406], [8.613, 5.113, 8.407], [2.292, 1.27, 8.404], [4.346, 5.016, 8.523], [4.345, 0.0, 9.368], [6.525, 3.662, 9.296], [0.084, 0.055, 9.293], [10.778, 3.807, 9.292], [0.499, 0.742, 11.816], [6.912, 2.965, 11.823], [9.984, 3.833, 11.818], [7.434, 6.029, 12.35], [3.677, 1.839, 12.344], [10.608, 7.163, 12.331], [4.348, 5.017, 12.385], [2.547, 0.336, 14.185], [5.547, 1.353, 14.19], [9.297, 5.8, 14.186], [8.696, 2.5, 14.234], [6.169, 4.738, 14.244], [12.363, 6.751, 14.229], [3.192, 3.573, 14.235], [1.832, 2.159, 15.298], [8.083, 4.267, 15.301], [7.472, 1.1, 15.3], [4.34, -0.005, 15.35], [5.59, 6.455, 15.343], [11.173, 5.383, 15.338], [4.961, 3.209, 15.33], [0.638, 0.684, 16.577], [6.795, 2.859, 16.585], [9.95, 3.981, 16.564], [10.544, 7.19, 16.599], [7.485, 6.103, 16.611], [3.697, 1.762, 16.603], [4.336, 5.041, 16.652], [12.401, 6.818, 17.892], [2.478, 0.358, 17.897], [5.58, 1.432, 17.892], [3.102, 3.576, 17.885], [8.692, 2.514, 17.889], [6.214, 4.668, 17.895], [9.308, 5.745, 17.885], [1.844, 2.193, 19.181], [4.992, 3.237, 19.16], [8.074, 4.261, 19.178], [5.563, 6.455, 19.158], [11.146, 5.332, 19.178], [4.342, 0.02, 19.17], [7.448, 1.087, 19.175], [0.62, 0.699, 20.427], [3.719, 1.774, 20.427], [6.816, 2.863, 20.421], [4.343, 5.034, 20.421], [9.924, 3.952, 20.408], [7.443, 6.114, 20.433], [10.544, 7.173, 20.423], [3.072, 3.586, 21.628], [6.226, 4.632, 21.68], [9.338, 5.704, 21.65], [2.461, 0.373, 21.719], [12.392, 6.815, 21.686], [5.581, 1.482, 21.682], [8.7, 2.537, 21.618], [1.847, 2.141, 22.951], [4.961, 3.229, 22.969], [8.059, 4.309, 22.953], [5.581, 6.448, 22.977], [11.173, 5.377, 22.955], [4.334, 0.004, 22.961], [7.437, 1.069, 22.963]]}}], "notes_on_the_results": {"notes": ["in cells 1, 2 and 3 the two interfaces together are rich in the semiconductor's anions, as the search could choose among a face's endings and add atoms; a real contact with fewer to draw on could have another barrier", "at electron barriers under 0.16 eV the Fermi level is inside r²SCAN's own conduction band, whose electrons may hold the barrier up", "the search could add or remove atoms at the chemical potentials given, as if from a reservoir, and the interface energy includes what that gained; had the two crystals been their only source, with pure elements left over, the same cells would give 1.17 J/m², or less if those elements reacted in turn", "the calculated gap is 0.2 to 0.4 eV narrower than the measured one"]}, "run_times": ["structure search with the learned potential PET-MAD, 4 runs (136 to 249 atoms): 732 to 1,577 s each on 16 vCPUs (AMD EPYC).", "r²SCAN relaxation in our DFT code, 2 runs (248 to 249 atoms): 990 to 1,496 s each on 60 vCPUs (AMD EPYC, Intel Xeon).", "r²SCAN single point in our DFT code (249 atoms): 1,652 s on 60 vCPUs (AMD EPYC).", "r²SCAN single point in our DFT code (248 atoms): 629 s on 60 vCPUs (AMD EPYC).", "r²SCAN relaxation in our DFT code (136 atoms): 311 s on 16 vCPUs (AMD EPYC).", "r²SCAN single point in our DFT code (136 atoms): 243 s on 16 vCPUs (AMD EPYC)."]}